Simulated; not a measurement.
{"material": "amorphous Ge₂₅S₄₈Te₂₇", "nominal_atomic_percent": {"Ge": 25.0, "S": 48.0, "Te": 27.0}, "how_its_cells_were_made": "A learned potential (a NEP) cooled 6 melts of about 100 atoms (starting temperature 1200 K) at 0.7 K/ps, under 0.3 GPa, and another, PET-MAD, annealed them. VASP, in r²SCAN+rVV10 without spin, then relaxed each glass's atoms and volume at 0 K. The melts were cooled under a load, which was chosen to bring six trial glasses near their measured densities. So fast a quench leaves more disorder than a real glass has, and the composition may really crystallise or unmix.", "cells": 6, "density": {"method": "The volume that VASP's r²SCAN+rVV10 gave after the learned potential's quench.", "known_error": "It was about 4% under the measured density in 32 chalcogenide glasses and films.", "g_per_cm3": 3.65}, "thermal_conductivity": {"method": "Calculated by the harmonic theory of Allen and Feldman, in r²SCAN+rVV10 without spin, by our plane-wave PAW DFT code. That relaxed each cell's atoms again at its volume, to 0.003 eV/Å, and found its force constants by perturbation theory, at 300 eV and Γ. They were interpolated to 4×4×4 wavevectors, with the long-ranged forces of the Born charges. Those forces are left out in cells 2 and 4, where the filled and empty levels at that k-point, which may be a defect's, lie within 0.5 eV, and the levels there are smeared by 0.05 eV. A mode's diffusivity sums its couplings to the others by the heat flux, and we gave that sum's delta function a Gaussian's standard deviation of 0.49 to 0.51 meV, which is four spacings of the lower half of the modes. The modes have Bose–Einstein statistics, and the structure is frozen at every temperature. Anharmonicity, the long free paths of sound waves, any electrons' heat and a film's interfaces are left out.", "known_error": "It usually reads low, and it failed its check on changes. For about 35 chalcogenide glasses and films at room temperature, it gave a median of about 0.75 of the measured value, and 0.6 to 1.15 for eight in ten. Most bulk selenides read about 0.7, as did Ge₂Sb₂Te₅, the best-measured film, while one laboratory's films and two Te-rich glasses mostly read high. It followed the changes among bulk Ge–Ga–Se glasses, but among like tellurides it did worse than assuming none. Other temperatures are unchecked, and many such glasses soften or crystallise below 600 K.", "numerical_tests": "In tests on about ten chalcogenide cells, another k-point moved the value at 300 K by up to 4%, and the recommended 500 eV by about 1% at most. Leaving out the Born charges' forces lowered it by 2 to 6%. VASP's force constants, with our own sum, gave 7% more in one cell. Twice the atoms moved GeSe₂'s by −1 ± 3%.", "cautions": ["Some of these results are doubtful; see the notes after them."], "at_300_k_w_per_m_k": 0.15, "its_standard_error_over_the_cells": 0.005, "by_cell_at_300_k_w_per_m_k": {"1": 0.147, "2": 0.167, "3": 0.139, "4": 0.135, "5": 0.157, "6": 0.152}, "thermal_diffusivity_at_300_k_mm2_per_s": 0.123, "by_temperature_w_per_m_k": {"100 K": 0.126, "150 K": 0.138, "200 K": 0.144, "250 K": 0.147, "300 K": 0.15, "400 K": 0.152, "500 K": 0.153, "600 K": 0.154}, "notes_on_the_results": {"cautions": ["In cells 4 and 6, some interpolated modes away from Γ are imaginary, and are left out."]}}, "minimum_thermal_conductivity": {"method": "Cahill and Pohl's formula, for comparison, with the speeds of sound from Voigt's averages of VASP's r²SCAN+rVV10 elastic constants. For those a learned potential proposed how the ions follow a strain.", "known_error": "It reads high. For about 35 chalcogenides, the value at 300 K was a median 1.3 times the measured one, and 1.1 to 2.1 for eight in ten. Such cells' Young's moduli average about 14% under the measured ones, so the speeds are probably a little low.", "longitudinal_and_transverse_speeds_km_per_s": [2.34, 1.28], "at_300_k_w_per_m_k": 0.27, "at_high_temperature_w_per_m_k": 0.28}, "thermodynamics": {"method": "Our harmonic sums over the same r²SCAN+rVV10 modes of our DFT code, at constant volume.", "known_error": "They weren't checked against measurements. They leave out anharmonicity, expansion, the glass transition and the configurational entropy.", "heat_capacity_j_per_g_k": {"100 K": 0.218, "150 K": 0.271, "200 K": 0.302, "250 K": 0.322, "300 K": 0.334, "400 K": 0.347, "500 K": 0.354, "600 K": 0.358}, "vibrational_entropy_at_300_k_j_per_k_and_mole_of_atoms": 36.6, "zero_point_energy_mev_per_atom": 35.3}, "vibrations": {"method": "Our sums over the same harmonic r²SCAN+rVV10 modes and Allen–Feldman diffusivities of our DFT code, with the cells pooled. A participation ratio is 1 where all atoms share a mode's energy equally.", "known_error": "They weren't checked against measurements. In four cells of various glasses, VASP's wavenumbers agreed within about 5 cm⁻¹ (root mean square). So small a cell describes the lowest band poorly, and overstates a localised mode's participation ratio.", "columns": ["per cent of the modes", "their mean diffusivity in mm²/s", "per cent of the conductivity at 300 K", "their mean participation ratio at Γ", "per cent of the infrared intensity at Γ, by the Born charges of cells 1, 3, 5 and 6"], "by_wavenumber_per_cm": {"0 to 50": [14.4, 0.308, 39.7, 0.3, 1.1], "50 to 100": [19.2, 0.177, 30.2, 0.37, 2.7], "100 to 150": [16.2, 0.1, 14.1, 0.32, 5.3], "150 to 200": [13.9, 0.055, 6.5, 0.21, 6.2], "200 to 250": [4.4, 0.027, 1.0, 0.1, 3.4], "250 to 300": [1.4, 0.01, 0.1, 0.03, 3.8], "300 to 350": [10.1, 0.032, 2.4, 0.11, 27.2], "350 to 400": [12.6, 0.053, 4.7, 0.18, 37.7], "400 to 450": [7.5, 0.03, 1.4, 0.12, 12.5], "450 to 500": [0.2, 0.0, 0.0, 0.02, 0.2]}}, "dielectric_response": {"method": "Perturbation theory in r²SCAN+rVV10 by our DFT code, on one shifted k-point, with the ions' part from the harmonic modes at Γ. One soft mode can dominate that part in a cell, so these are medians over cells 1, 3, 5 and 6.", "known_error": "These weren't checked against measurements, and defect levels in a quenched cell's gap can inflate them. In 99 chalcogenide cells the electronic constant was a median 6% above that of a method in VASP, and the static one 9%. In cells 1, 5 and 6, the program warned that the k-points may be too few for this response.", "electronic_dielectric_constant": 6.48, "static_dielectric_constant": 10.5, "mean_born_charges_e": {"Ge": 2.59, "S": -1.41, "Te": 0.11}}, "run_times": ["r²SCAN+rVV10 relaxation, perturbation theory with a field and Allen–Feldman sums in our DFT code, 4 runs (100 atoms): 735 to 866 s each on 16 vCPUs (AMD EPYC).", "r²SCAN+rVV10 relaxation, perturbation theory and Allen–Feldman sums in our DFT code, 2 runs (100 atoms): 682 to 876 s each on 16 vCPUs (AMD EPYC)."]}